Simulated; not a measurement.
{"formula": "Ag2TeO4", "space_group": "C2/c", "property": "band gap under pressure", "method": {"name": "r²SCAN, from cells of slightly less and more volume with the shape and atoms relaxed, at 0 K", "program": "dft", "known_error": "In our tests of r²SCAN on nine mostly stiff crystals without moments, the gap's dE/d ln V was on average 1.0 eV from the measured one and its dE/dP 7 meV per GPa, though a soft crystal's error per GPa can be many times that."}, "notes": ["The slopes leave out spin–orbit coupling, which can change them.", "The remaining notes are on the crystal's structure and ground state.", "r²SCAN puts Cu's and Ag's filled d levels too high, so such a compound's gap is typically 0.8 to 1.5 eV too narrow, and can close."], "caution": "Some of these results are doubtful; see the notes after them.", "values": {"gap_slope_with_pressure_meV_per_GPa": 2.3, "gap_slope_with_log_volume_eV": -0.2, "least_direct_gap_slope_with_log_volume_eV": -0.2, "hydrostatic_bulk_modulus_GPa": 87.3}, "structure": {"cell": {"a": 8.994, "b": 9.294, "c": 13.72, "beta": 90.92}, "sites": [["Ag", "4e", 0, 0.0404, 0.25], ["Ag", "4e", 0, 0.7194, 0.25], ["Ag", "8f", 0.1335, 0.3522, 0.5679], ["Ag", "8f", 0.1774, 0.4399, 0.3252], ["Te", "4a", 0, 0, 0], ["Te", "8f", 0.2064, 0.2932, 0.1042], ["O", "8f", 0.0423, 0.1548, 0.0961], ["O", "8f", 0.0842, 0.4396, 0.1504], ["O", "8f", 0.1213, 0.0756, 0.8927], ["O", "8f", 0.1604, 0.1125, 0.5469], ["O", "8f", 0.1645, 0.3454, 0.9665], ["O", "8f", 0.2363, 0.2862, 0.7749]], "relaxed_in": "r²SCAN", "starting_structure": "a calculated one from the Materials Project"}, "ground_state": {"method": "r²SCAN", "program": "dft", "energy_above_hull_meV_per_atom": 0, "band_gap_eV": 0.27, "band_gap_with_spin_orbit_eV": 0.25, "magnetic_order": "none"}, "notes_on_the_results": {"notes": ["With 1% less and more volume (steps of 0.01 in ln V), and the shape and atoms relaxed, the pressure changes by +0.90 and −0.85 GPa, which is a bulk modulus of 87.3 GPa. Each 1% of volume changes a by 0.38%, b by 0.25% and c by 0.37%, and the angles too.", "The r²SCAN gap changes by +2 meV when squeezed and by −2 meV when stretched, so dE/d ln V is −0.20 eV and dE/dP is 2.3 meV per GPa.", "The gap stays direct, so the least direct gap has nearly the same slope.", "Its elastic constants didn't settle whether the structure is mechanically stable, and these results are for it with its symmetry kept.", "A slope of under 1 eV in the volume is within the method's error, so even its sign is unsure.", "The remaining notes are on the crystal's structure and ground state.", "The ground state's band edges weren't searched for again with spin–orbit coupling, so its gap with that may be too wide."]}, "run_times": {"this_property": ["r²SCAN relaxation in a fixed cell, 7 runs (42 atoms, 72 k-points): from 26 s (1 step) to 62 s (5 steps) on 16 vCPUs (AMD EPYC), summing to 5.8 min.", "r²SCAN single point with band energies, 3 runs (42 atoms, 48 k-points, bands at 81 k-points): 38 to 41 s each on 16 vCPUs (AMD EPYC), summing to 2.0 min.", "Together these used 2.1 vCPU-hours."]}}